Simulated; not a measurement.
{"formula": "Ge3O4", "space_group": "P4_2/mbc", "property": "refractive index and optical absorption", "method": {"name": "r²SCAN by independent particles, moved to HSE06's gap, without excitons, local fields, phonons or spin–orbit coupling", "program": "dft", "known_error": "In our tests on 54 crystals with direct gaps over 1.2 eV, it missed the refractive index measured below the gap by 3% on average, while Abbe numbers were about a quarter too high, and absorption near the edge was often only half the measured."}, "notes": ["The onsets share the error of HSE06's gap. In our tests on 31 oxides and halides of Zn, Cd, Ga, In, Ge, Sn or Sb, HSE06's gap was nearly always narrower than the measured one, by 0.55 eV on average.", "The remaining notes are on the crystal's structure and ground state.", "The gap in r²SCAN is typically 20 to 30% too narrow, by our tests."], "caution": "The crystal's structure or ground state is in some doubt; see the notes after the results.", "structure": {"cell": {"a": 8.042, "c": 5.641}, "sites": [["Ge", "4d", 0, 0.5, 0.25], ["Ge", "8h", 0.148, 0.1674, 0], ["O", "8g", 0.3317, 0.8317, 0.25], ["O", "8h", 0.1023, 0.6203, 0]], "relaxed_in": "r²SCAN", "starting_structure": "a guess, made by putting other elements into another crystal's structure, and relaxing or resizing it with learned potentials"}, "values": {"refractive_index_at_long_wavelengths": 2.14, "electronic_permittivity": 4.58, "refractive_index_at_589_nm": 2.23, "refractive_index_at_589_nm_by_polarisation": {"across c": 2.21, "along c": 2.27}, "birefringence_at_long_wavelengths": 0.053, "birefringence_at_589_nm": 0.065, "abbe_number": 17, "onset_of_direct_absorption_at_1_per_μm_eV": 3.24, "onset_above_band_gap_eV": 0.06, "onset_of_direct_absorption_at_10_per_μm_eV": 3.71, "direct_absorption_at_589_nm_per_μm": 0, "efficiency_of_an_ideal_solar_cell_0.5_μm_thick_by_direct_absorption_percent": 2.4}, "ground_state": {"method": "r²SCAN", "program": "dft", "energy_above_hull_meV_per_atom": 100, "magnetic_order": "none"}, "notes_on_the_results": {"notes": ["Every transition is moved up by 0.65 eV, which makes the least direct gap 3.21 eV, as in HSE06. The band gap in HSE06 is 3.18 eV, and without phonons nothing is absorbed between the two.", "The transition across r²SCAN's least direct gap, at Γ, is allowed: its Kane energy 2|p|²/m is 2.67 eV, as a mean over polarisations (4.0 across c and 0.00 along c). That is summed over the 2 transitions within about 0.03 eV of the lowest.", "Some polarisation reaches 1 per μm at 3.23 eV, and at 3.45 eV all of them do, a spread of 0.22 eV. By axis, it is first reached at 3.23 eV across c and 3.45 eV along c.", "Up to 10 eV, the mean ε₂, smoothed, has peaks of 1.7 at 3.9 eV, 5.1 at 6.2 eV and 4.6 at 8.4 eV.", "Sunlight (AM1.5G) offers 1.1 mA/cm² above the band gap of 3.18 eV, of which a film 500 nm thick on a mirror, with no reflection at its front, absorbs 0.9. With only the radiative loss of a perfect absorber with that gap, a film's efficiency would be 2.4%.", "The remaining notes are on the crystal's structure and ground state.", "The crystal's relaxation began in space group Pbam with 28 atoms in the primitive cell, and ended within 0.03 Å of the higher symmetry of space group P4_2/mbc.", "Learned potentials relaxed some other structures of this formula and put them higher, and DFT didn't calculate them, so one may still be lower."]}, "run_times": {"this_property": ["HSE06 single point with band energies (28 atoms, 36 k-points, bands at 2 k-points): 56 s on 16 vCPUs (AMD EPYC).", "r²SCAN single point with independent-particle optics, 2 runs (28 atoms, 48 k-points): 23 s (1 k-point for the optics, 43 empty bands) and 8.8 min (80 empty bands) on 4 vCPUs (AMD EPYC).", "Together these used 52 vCPU-minutes."]}}